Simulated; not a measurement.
{"formula": "KPbCeBr6", "space_group": "P-31c", "property": "magnetic ground state among collinear orders", "method": {"name": "r²SCAN+U (U = 1 eV on Ce)", "program": "dft", "known_error": "On oxides and halides of Ce and uranium we have tested it on only two measured magnets, which are too few to give its error."}, "notes": ["The moments are spins alone, and a site's is that within a sphere whose radius is about 0.4 of its atom's shortest bond.", "The values with spin–orbit coupling rest on a further run, with no atom moved and the spins started along c. All the others leave it out. A small change in Ce's spin doesn't show that the coupling matters little.", "This is the lowest state found from seven collinear starts.", "The electrons with a U may settle in several states, and this is the lowest that a search found in this cell. The moment on Ce is the spin alone, without the orbital moment, which opposes the spin and is usually larger.", "In our tests on UO₂, CeO₂ and CeF₃, the gap in r²SCAN+U was about 1 to 3 eV too narrow (against the measured gaps in Chen and Kaltsoyannis, J. Phys. Chem. C 126, 11426, 2022; Lukens et al., Chemical Science, 2023; and Itoh et al., Journal of Luminescence, 2009)."], "caution": "Some of these results are doubtful; see the notes after them.", "structure": {"cell": {"a": 7.718, "c": 13.888}, "sites": [["K", "2b", 0, 0, 0], ["Pb", "2c", "1/3", "2/3", 0.25], ["Ce", "2d", "2/3", "1/3", 0.25], ["Br", "12i", 0.0107, 0.3662, 0.6301]], "relaxed_in": "r²SCAN+U (U = 1 eV on Ce)", "starting_structure": "a calculated one from the Alexandria database"}, "values": {"magnetic_order": "ferromagnetic", "kind_of_order_is_decided_in_this_method": false, "net_moment_μB_per_formula_unit": 1.0, "magnetisation_T": 0.033, "site_moments_μB": {"Ce": 1.01}, "with_spin_orbit": {"sizes_of_spin_moments_μB": {"Ce": 1.0}, "net_spin_moment_μB_per_formula_unit": 0.99}, "without_it_on_the_same_k_points": {"sizes_of_spin_moments_μB": {"Ce": 1.01}, "net_spin_moment_μB_per_formula_unit": 1.0}}, "ground_state": {"method": "r²SCAN+U", "program": "dft", "energy_above_hull_meV_per_atom": 20}, "notes_on_the_results": {"notes": ["The magnetic order is undecided, since the lowest states are too close to rank with confidence. One of them has opposed spins and no net moment, and the values are for another. The spins lie 7.7 Å or more apart and hardly couple, so they would be paramagnetic at all but the lowest temperatures."]}}